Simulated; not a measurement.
{"formula": "BaSrAl", "space_group": "I4mm", "property": "plasma frequency and Fermi velocity", "method": {"name": "r²SCAN", "program": "The DFT code and BoltzTraP2 26.3.1", "known_error": "In our tests on 28 metals, its plasma frequencies missed the measured ones by 13% in the median and were mostly too high, most of all in the magnets Fe and FeSn, at 1.7 and 2.6 times the measured."}, "notes": ["BoltzTraP2 interpolated the bands from 161 irreducible k-points. The sums over the Fermi surface are at 300 K, without spin–orbit coupling. The plasma frequency is Drude's, unscreened. All electrons are taken to have one mean free path λ, which isn't calculated. Correlations that make electrons heavier are left out.", "These are the figures of the magnetic order that is given, and can change much with that order."], "caution": "The crystal's structure or ground state is in some doubt; see the notes after the results.", "structure": {"cell": {"a": 4.112, "c": 15.002}, "sites": [["Ba", "2a", 0, 0, 0], ["Sr", "2a", 0, 0, 0.256], ["Al", "2a", 0, 0, 0.6383]], "relaxed_in": "r²SCAN", "starting_structure": "a calculated one from the Alexandria database"}, "values": {"plasma_frequency_eV": 3.07, "rms_fermi_velocity_1e5_m_per_s": 4.72, "resistivity_times_mean_free_path_1e-16_ohm_m2": 26.7, "lowest_plasma_frequency_eV": 2.36, "highest_plasma_frequency_eV": 3.36, "resistivity_times_mean_free_path_along_best_axis_1e-16_ohm_m2": 22.7, "resistivity_times_mean_free_path_along_worst_axis_1e-16_ohm_m2": 41.3, "spin_polarisation_of_current_percent": 2}, "ground_state": {"method": "r²SCAN", "program": "dft", "energy_above_hull_meV_per_atom": 78, "magnetic_order": "ferromagnetic", "kind_of_order_is_decided_in_this_method": false}, "notes_on_the_results": {"notes": ["The plasma frequency is 3.36 eV in the ab plane and 2.36 along c, with a root mean square of 3.07.", "The resistivity times λ is 22.7 × 10⁻¹⁶ Ω m² in the ab plane and 41.3 along c, with a harmonic mean of 26.7.", "The mean plasma frequency is 2.19 eV for the majority spin and 2.15 eV for the minority spin, which add in squares. In these sums the two spins have 0.47 and 0.22 states per eV and atom, with root-mean-square velocities of 4.08 and 5.85 × 10⁵ m/s. With one relaxation time, the current's spin polarisation is 2%, in favour of the majority spin.", "The remaining notes are on the crystal's structure and ground state.", "The magnetic order is undecided, since no order with opposed spins was tried. DFT often gives a metal weak moments that the real one lacks, so this one's may not be real."]}, "run_times": {"this_property": ["r²SCAN single point with band energies (3 atoms, 1,728 k-points, bands at 65 k-points, spin-polarised): 2.2 min on 4 vCPUs (Intel Xeon).", "r²SCAN single point with band energies, 2 runs (3 atoms, 1,728 k-points, spin-polarised): 25 s (bands at 161 k-points) and 49 s (bands at 320 k-points) on 16 vCPUs (Intel Xeon).", "BoltzTraP2, band interpolation and Boltzmann transport, 2 runs (3 atoms, 6 bands): 6 s (65 irreducible k-points) and 8 s (161 irreducible k-points) on 4 vCPUs (AMD EPYC).", "Together these used 30 vCPU-minutes."]}}